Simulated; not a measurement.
{"formula": "Co3Rh2Pt2", "space_group": "C2/m", "property": "plasma frequency and Fermi velocity", "method": {"name": "r²SCAN", "program": "The DFT code and BoltzTraP2 26.3.1", "known_error": "In our tests on 28 metals, its plasma frequencies missed the measured ones by 13% in the median and were mostly too high, most of all in the magnets Fe and FeSn, at 1.7 and 2.6 times the measured."}, "notes": ["BoltzTraP2 interpolated the bands from 4531 irreducible k-points. The sums over the Fermi surface are at 300 K, without spin–orbit coupling. The plasma frequency is Drude's, unscreened. All electrons are taken to have one mean free path λ, which isn't calculated. Correlations that make electrons heavier are left out.", "These are the figures of the magnetic order that is given, and can change much with that order.", "The remaining notes are on the crystal's structure and ground state.", "r²SCAN puts the magnetic metals Cr, Fe and Co too low in energy beside many of their compounds, so one that has been made can seem unstable, most of all where that element is among its competing phases.", "The magnetic orders were compared without spin–orbit coupling, which is strong on Rh, and can change which is lowest.", "r²SCAN can give a metal moments that are too large, or that the real one lacks, and can choose the wrong order."], "values": {"plasma_frequency_eV": 4.7, "rms_fermi_velocity_1e5_m_per_s": 3.39, "resistivity_times_mean_free_path_1e-16_ohm_m2": 9.07, "lowest_plasma_frequency_eV": 4.4, "highest_plasma_frequency_eV": 4.88, "resistivity_times_mean_free_path_along_best_axis_1e-16_ohm_m2": 8.07, "resistivity_times_mean_free_path_along_worst_axis_1e-16_ohm_m2": 9.95, "spin_polarisation_of_current_percent": 17}, "structure": {"cell": {"a": 8.418, "b": 3.765, "c": 5.879, "beta": 97.54}, "sites": [["Co", "2a", 0, 0, 0], ["Co", "4i", 0.284, 0, 0.8624], ["Rh", "4i", 0.1454, 0, 0.4194], ["Pt", "4i", 0.4282, 0, 0.269]], "relaxed_in": "r²SCAN", "starting_structure": "a calculated one from the Alexandria database"}, "ground_state": {"method": "r²SCAN", "program": "dft", "energy_above_hull_meV_per_atom": 38, "magnetic_order": "ferromagnetic"}, "notes_on_the_results": {"notes": ["The plasma frequency is 4.88 eV at 8° from the normal to the ab plane, 4.81 along b and 4.40 at 8° from a, with a root mean square of 4.70.", "The resistivity times λ is 8.07 × 10⁻¹⁶ Ω m² along b, 9.38 at 18° from [101] and 9.95 at 2° from [10−1], with a harmonic mean of 9.07.", "The mean plasma frequency is 3.60 eV for the majority spin and 3.02 eV for the minority spin, which add in squares. In these sums the two spins have 0.23 and 0.74 states per eV and atom, with root-mean-square velocities of 5.30 and 2.50 × 10⁵ m/s. With one relaxation time, the current's spin polarisation is 17%, in favour of the majority spin."]}, "run_times": {"this_property": ["r²SCAN single point with band energies, 19 runs (7 atoms, 980 k-points, spin-polarised): from 24 s (bands at 307 k-points) to 47 s (bands at 504 k-points) on 16 vCPUs, summing to 9.8 min.", "BoltzTraP2, band interpolation and Boltzmann transport, 3 runs (7 atoms): from 15 s (15 bands, 614 irreducible k-points) to 35 s (15 bands, 1,640 irreducible k-points) on 4 vCPUs (AMD EPYC), summing to 69 s.", "BoltzTraP2, band interpolation and Boltzmann transport (7 atoms, 15 bands, 4,531 irreducible k-points): 53 s on 32 vCPUs (AMD EPYC).", "Together these used 3.2 vCPU-hours."]}}